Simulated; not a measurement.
{"formula": "Cs4Mg3Cl10", "space_group": "I4/mmm", "property": "effective masses", "method": {"name": "r²SCAN+rVV10 without spin–orbit coupling or phonons, as the bare bands' conductivity masses, averaged over each edge's carriers at 300 K", "program": "The DFT code and BoltzTraP2 26.3.1", "known_error": "We have no test on bands as narrow as its holes', whose masses depend strongly on the functional, and whose real carriers often hop as small polarons, while in our tests the electrons' masses of 12 semiconductors were 8% off HSE06's."}, "notes": ["A carrier's mass is the harmonic mean over directions.", "The distance to the next band is the least at one k-point, among the states within 0.1 eV of the edge.", "Values are capped at 50 mₑ. A heavier mass is only rough, and the interpolation's noise can make it far too light.", "Coordinates of k are in the reciprocal axes of the conventional cell.", "The remaining notes are on the crystal's structure and ground state.", "The gap of a halide in r²SCAN+rVV10 is typically 25 to 35% too narrow, by our tests."], "values": {"electron_mass_mₑ": 0.49, "electron_masses_by_direction_mₑ": {"in the ab plane": 0.4, "along c": 0.88}, "electron_density_of_states_mass_mₑ": 0.49, "effective_density_of_conduction_states_at_300_K_per_cm3": 8.5e+18, "conduction_bottom_at": "Γ", "distance_to_the_next_conduction_band_eV": 0.35, "hole_mass_mₑ": 3.3, "hole_masses_by_direction_mₑ": {"in the ab plane": 2.2, "along c": "over 50"}, "hole_density_of_states_mass_mₑ": 4.6, "effective_density_of_valence_states_at_300_K_per_cm3": 2.5e+20, "valence_top_at": "zone-boundary point k = (0.5, 0.5, 0.5)", "distance_to_the_next_valence_band_eV": 0.0}, "structure": {"cell": {"a": 5.047, "c": 36.934}, "sites": [["Cs", "4e", 0, 0, 0.2982], ["Cs", "4e", 0, 0, 0.4323], ["Mg", "2a", 0, 0, 0], ["Mg", "4e", 0, 0, 0.1373], ["Cl", "4c", 0, 0.5, 0], ["Cl", "4e", 0, 0, 0.0683], ["Cl", "4e", 0, 0, 0.2044], ["Cl", "8g", 0, 0.5, 0.1359]], "relaxed_in": "r²SCAN+rVV10", "starting_structure": "a calculated one from the Alexandria database"}, "ground_state": {"method": "r²SCAN+rVV10", "program": "dft", "energy_above_hull_meV_per_atom": 7, "magnetic_order": "none"}, "notes_on_the_results": {"notes": ["Holes, whose edge lies at the zone-boundary point k = (0.5, 0.5, 0.5): 2.22 mₑ in the ab plane and 120 along c, with a harmonic mean of 3.29. Their density-of-states mass, with all bands and valleys, is 4.62 mₑ. At the edge's own wavevector, the next band lies 0.05 eV lower. Among the states within 0.1 eV of the edge, that vertical distance falls to zero."]}, "run_times": {"this_property": ["r²SCAN+rVV10 single point with band energies, 5 runs (17 atoms, 25 k-points): from 5 s (bands at 21 k-points) to 41 s (bands at 320 k-points) on 16 vCPUs, summing to 2.0 min.", "r²SCAN+rVV10 single point with band energies, 2 runs (17 atoms, 25 k-points): 8 s (bands at 1 k-point) and 13 s (bands at 7 k-points) on 4 vCPUs (Intel Xeon).", "BoltzTraP2, band interpolation and Boltzmann transport (17 atoms, 10 bands, 241 irreducible k-points): 7 s on 4 vCPUs (Intel Xeon).", "Together these used 34 vCPU-minutes."]}}